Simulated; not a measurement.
{"formula": "BaSO4", "space_group": "Pnma", "property": "the thermal expansion, the Grüneisen parameter, and the volume and bulk modulus when warm", "method": {"name": "quasi-harmonic phonons, starting from the crystal as relaxed in r²SCAN", "program": "The DFT code; the learned potential PET-OMAD; the learned potential PET-MAD; the learned potential PET-OMat", "settings": {"functional": "PBEsol", "axes": false}, "run_in": "PBEsol", "by_quantity": ["bulk modulus: PBEsol, Reuss's bound at 300 K, on the crystal relaxed again in that", "Grüneisen parameter: PBEsol, quasi-harmonic to first order, at 300 K, on the crystal relaxed again in that", "heat capacity: PBEsol, quasi-harmonic to first order, at constant pressure, with the electrons' part, if any, at 300 K, on the crystal relaxed again in that", "linear thermal expansion: PBEsol, quasi-harmonic to first order, at 300 K, on the crystal relaxed again in that; a mean over directions"], "in_general": "Phonons at a few wavevectors are calculated with the crystal pulled and pushed, after relaxing it in the chosen functional. Grüneisen's relation gives the expansion, at the volume of 0 K. Further anharmonicity and magnetic disorder are left out. For 50 simple crystals at 300 K, PBEsol and r²SCAN were typically 5–10% off measurement, and one time in ten a quarter off (Adachi, 2009; Corruccini and Gniewek, 1961; others). The DFT code gives the forces and stresses. Our own scripts take the compliance and the phonons by finite differences, and sum over the modes. Learned potentials, on structures that they relaxed, usually guide the choice of wavevectors and swelling.", "caveats": ["Learned potentials only chose its wavevectors and screened its stability.", "Here the full approximation takes each frequency as a straight line in the strain. In our test on seven cubic crystals, a fifth to a third of its rise over the first-order value came from that simplification.", "This first-order formula was chosen here over the full quasi-harmonic one because it matched measured expansions better, and this crystal may have been among those compared."]}, "caution": "Some of these results are doubtful; see the notes after them.", "structure": {"cell": {"a": 8.906, "b": 5.453, "c": 7.176}, "sites": [["Ba", "4c", 0.1846, 0.25, 0.1577], ["S", "4c", 0.0635, 0.25, 0.6906], ["O", "4c", 0.1852, 0.25, 0.5503], ["O", "4c", 0.4136, 0.25, 0.8942], ["O", "8d", 0.0807, 0.029, 0.8115]], "relaxed_in": "r²SCAN", "starting_structure": "a measured one from the Crystallography Open Database"}, "values": {"mean_linear_thermal_expansion_at_300_K_by_PBEsol_in_10⁻⁶/K": 23.5, "mean_linear_thermal_expansion_from_300_to_1000_K_by_PBEsol_in_10⁻⁶/K": null, "mean_Grüneisen_parameter_at_300_K_by_PBEsol": 1.95, "thermal_pressure_coefficient_at_300_K_by_PBEsol_in_MPa/K": 3.87, "Reuss_bulk_modulus_at_300_K_by_PBEsol_in_GPa": "50.7 (and 57.2 at 0 K without vibrations)", "heat_capacity_at_constant_pressure_at_300_K_by_PBEsol_in_J/(K·mol_of_atoms)": 17.9, "volume_at_300_K_with_vibrations_by_PBEsol_in_Å³_per_atom": "14.61 (and 14.25 without them)", "mean_linear_thermal_expansion_at_300_K_in_the_full_quasi-harmonic_approximation_by_PBEsol_in_10⁻⁶/K": null, "share_of_the_positive_part_of_the_expansion_at_300_K_that_modes_with_a_negative_Grüneisen_parameter_cancel_by_PBEsol_in_%": 0}, "notes_on_the_results": {"notes": ["Thermal expansion, quasi-harmonic to first order, in the DFT code with PBEsol, after relaxing the crystal again in that method, to 14.25 Å³ per atom. The phonons are frozen waves at one special wavevector, in a supercell of 48 atoms, with the crystal pulled and pushed by up to 0.8%. The wavevectors were chosen by the learned potentials PET-OMAD and PET-MAD, which give 22.3 and 20.7 × 10⁻⁶/K for the mean coefficient, on structures that the potentials relaxed and DFT didn't. In our tests on smaller cells such a set typically missed a denser one's mean coefficient by 1%, and one time in ten by 4%.", "At 300 K the mean linear coefficient is 23.5 × 10⁻⁶/K. The mean coefficient is 18.6 at 100 K, 22.3 at 200 K, 24.1 at 400 K, 24.4 at 500 K and 24.8 at 700 K. By 1000 K its mean length has changed by over 1.7%, beyond which this first-order theory isn't trusted. At face value, and if the crystal stays solid, it gives 25.1 at 1000 K, 25.2 at 1300 K and an average of 24.6 from 300 to 1000 K, which isn't counted as a result. The modes and the stiffness are kept as at 0 K, so a real crystal's coefficient usually rises further when hot.", "At 300 K the coefficient is the mean Grüneisen parameter, 1.95, times the heat capacity, 1.99 J/(K cm³), over three times the bulk modulus, 54.9 GPa by Reuss's bound, all at the volume that zero-point motion gives at 0 K. The first two multiply to the thermal pressure coefficient, by which the pressure rises at fixed volume: 3.87 MPa/K. The full quasi-harmonic approximation, which lets the crystal soften as it swells, gives 29.3 × 10⁻⁶/K, which differs by over 15%, and so isn't counted as a result. In our test on alkali halides it was, in PBEsol, 30 to 60% above measurement, and in r²SCAN 10 to 25%, while the first-order value was within 10% in both. Here the full approximation takes each frequency as a straight line in the strain. In our test on seven cubic crystals, a fifth to a third of its rise over the first-order value came from that simplification.", "The lowest third of the modes, at 92 cm⁻¹ on average and with 46% of their kinetic energy on Ba, have a Grüneisen parameter of 2.80, and add 16.0 × 10⁻⁶/K to the mean coefficient. For the middle third (324 cm⁻¹, 86% on O) those are 1.53 and 7.1, and for the highest (906 cm⁻¹, 71% on O) 0.21 and 0.4. In our test, a finer set of wavevectors typically moved such a parameter by under 0.1, but by up to 0.4, and a frequency by up to 6%. No mode at these wavevectors has a negative Grüneisen parameter.", "Zero-point motion changes the static crystal's volume by +0.88%, and warming to 300 K by a further +1.64%, which makes 14.61 Å³ per atom. That takes the bulk modulus from the static crystal's 57.2 GPa to 50.7. The heat capacity at 300 K is 17.2 J/(K·mol of atoms) at constant volume, and 17.9 at constant pressure.", "The calculated modes' frequencies follow, in cm⁻¹ at the volume of 0 K, with each one's Grüneisen parameter under an even pressure in brackets. At q = (0, 0, 1/2): 2 × 24 (3.98), 2 × 52 (1.29), 2 × 53 (5.12), 2 × 65 (5.12), 2 × 76 (2.05), 2 × 85 (1.39), 2 × 96 (2.62), 2 × 118 (3.05), 2 × 123 (1.90), 2 × 127 (1.91), 2 × 139 (2.92), 2 × 143 (2.12), 2 × 144 (2.88), 2 × 156 (2.36), 2 × 164 (3.06), 2 × 166 (1.59), 2 × 185 (2.22), 2 × 199 (2.24), 2 × 419 (0.26), 2 × 431 (0.40), 2 × 433 (0.33), 2 × 441 (0.40), 2 × 572 (0.10), 2 × 580 (0.15), 2 × 582 (0.11), 2 × 590 (0.18), 2 × 599 (0.21), 2 × 614 (0.26), 2 × 953 (0.26), 2 × 955 (0.25), 2 × 1031 (0.31), 2 × 1046 (0.32), 2 × 1080 (0.22), 2 × 1120 (0.20), 2 × 1135 (0.21), 2 × 1171 (0.18). Here q is in the reciprocal axes of the conventional cell.", "In DFT the crystal is stable at the wavevectors that were calculated, near the volume that zero-point motion gives it, and hasn't been tested elsewhere. It is stable throughout the zone in the learned potentials PET-OMAD, PET-MAD and PET-OMat, on structures that the potentials relaxed and DFT didn't. Left out are defects, melting and other changes of phase, and any anharmonicity beyond the modes' shift with strain."], "on_the_method": {"caveats": ["The wavevectors were chosen by the learned potentials PET-OMAD and PET-MAD, which give 22.3 and 20.7 × 10⁻⁶/K for the mean coefficient, on structures that the potentials relaxed and DFT didn't. In our tests on smaller cells such a set typically missed a denser one's mean coefficient by 1%, and one time in ten by 4%.", "The full quasi-harmonic approximation, which lets the crystal soften as it swells and here, as a simplification, takes each frequency as a straight line in the strain, gives 29.3 × 10⁻⁶/K, which differs by over 15%, and so isn't counted as a result. In our test on alkali halides it was, in PBEsol, 30 to 60% above measurement, and in r²SCAN 10 to 25%, while the first-order value was within 10% in both.", "For the middle third (324 cm⁻¹, 86% on O) those are 1.53 and 7.1, and for the highest (906 cm⁻¹, 71% on O) 0.21 and 0.4. In our test, a finer set of wavevectors typically moved such a parameter by under 0.1, but by up to 0.4, and a frequency by up to 6%."]}}, "run_times": {"this_calculation": ["PBEsol single point, 34 runs (24 atoms): from 6 s (36 k-points) to 12 s (72 k-points) on 4 vCPUs (AMD EPYC), summing to 5.1 min.", "PBEsol single point, 24 runs (48 atoms, 16 k-points): 7 to 18 s each on 16 vCPUs, summing to 3.9 min.", "PBEsol relaxation (24 atoms, 36 k-points, 9 steps): 46 s on 4 vCPUs (AMD EPYC).", "The learned potential PET-OMAD, relaxation, and quasi-harmonic phonons in supercells (24-atom unit cell): 2.1 min on 4 vCPUs (Intel Xeon).", "The learned potential PET-MAD, relaxation, and quasi-harmonic phonons in supercells (24-atom unit cell): 3.1 min on 4 vCPUs (Intel Xeon).", "The learned potential PET-OMat, relaxation, and quasi-harmonic phonons in supercells (24-atom unit cell): 2.1 min on 4 vCPUs (Intel Xeon).", "Together these used 1.9 vCPU-hours."]}}